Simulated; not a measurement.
{"formula": "AuGeF6", "space_group": "P-1", "property": "orbital make-up of the electronic states", "method": {"name": "r²SCAN+rVV10, with Löwdin's projections of the states", "program": "our DFT code", "known_error": "In our tests on 61 crystals, our DFT code and VASP agreed within 0.05 eV on a centre and 1 point on a share nine times in ten, but another choice of orbitals often changes a share by 10 to 60% of itself, and typically moves a centre by 0.1 eV, or by 0.3 for an early metal's d and 0.7 for a metal's p."}, "notes": ["Our DFT code projects the states on free atoms' orbitals, made orthogonal by Löwdin's method, and our own script averages over energy, so counts and shares are approximate.", "A shell's centre is the mean energy of the middle 80% of its filled states, over all its element's atoms, and its marks are the means around their 10% and 90% points. Its count includes its share of the bonds, so a formally empty shell has one too.", "What a shell has below the lowest energy that is counted, as in the 2s bands of N, O and F, is left out, so its count can be short.", "Energies are from the valence-band top, and states are counted down to −12 eV, or −17 for Ge 4s. A shell may have gaps between its marks, so its centre is a mean and needn't be a level. Weight in a distant band can pull a mark far out, and the centre too.", "The shares of the highest filled and the lowest empty state are means over any states that are degenerate with them. Those within 0.3 eV can differ, since a flatter band nearby can outweigh that state.", "The rest of the states lies in shells that aren't named, such as most elements' outer s, or in no orbital, as between the atoms. Most metals' empty p shells aren't projected on, so their neighbours' counts and shares take in part of that weight.", "These states are calculated without spin–orbit coupling, which would split Au 5d.", "The remaining notes are on the crystal's structure and ground state.", "Without a U, the gap in r²SCAN+rVV10 of a compound with moments on an open d shell can be several times too narrow.", "With spin–orbit coupling a gap in r²SCAN+rVV10 is usually too narrow, so it needn't be nearer the real one than the gap without.", "r²SCAN+rVV10 can choose the wrong magnetic order, or give one to a crystal that really has none."], "structure": {"cell": {"a": 4.89, "b": 5.039, "c": 5.246, "alpha": 112.45, "beta": 91.29, "gamma": 117.49}, "sites": [["Au", "1a", 0, 0, 0], ["Ge", "1f", 0.5, 0, 0.5], ["F", "2i", 0.1396, 0.6318, 0.3044], ["F", "2i", 0.2952, 0.1719, 0.7411], ["F", "2i", 0.4416, 0.181, 0.2735]], "relaxed_in": "r²SCAN+rVV10", "starting_structure": "a calculated one from the Alexandria database"}, "values": {"filled_shells": {"Au 5d": {"electrons_per_atom": 9.2, "centre_eV": -1.82, "lower_mark_eV": -5.1, "upper_mark_eV": -0.3}, "Ge 4s": {"electrons_per_atom": 0.5, "centre_eV": -8.6, "lower_mark_eV": -8.7, "upper_mark_eV": -6.7}, "Ge 4p": {"electrons_per_atom": 0.7, "centre_eV": -5.68, "lower_mark_eV": -6.8, "upper_mark_eV": -3.2}, "F 2p": {"electrons_per_atom": 5.6, "centre_eV": -3.73, "lower_mark_eV": -6.4, "upper_mark_eV": -1.9}}, "shares_within_0.3_eV_of_the_valence_band_top_percent": {"Au 5d": 56, "F 2p": 40, "the rest": 3}, "shares_within_0.3_eV_of_the_conduction_band_bottom_percent": {"Au 5d": 67, "F 2p": 28, "Ge 4p": 1, "Ge 4s": 1, "the rest": 3}, "shares_of_the_highest_filled_state_percent": {"Au 5d": 55, "F 2p": 42, "Ge 4p": 1, "the rest": 3}, "shares_of_the_lowest_empty_state_percent": {"Au 5d": 67, "F 2p": 28, "Ge 4s": 1, "the rest": 4}}, "ground_state": {"method": "r²SCAN+rVV10", "program": "our DFT code", "energy_above_hull_meV_per_atom": 0, "magnetic_order": "antiferromagnetic"}, "run_times": {"this_property": ["Our DFT code, r²SCAN+rVV10 single point with density of states (16 atoms, 90 k-points, 1,001-point k-mesh for the density of states, spin-polarised): 91 s on 16 vCPUs (AMD EPYC)."]}}